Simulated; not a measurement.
{"formula": "Ba2Pt4GaSb3", "space_group": "P-4m2", "property": "optical response and colour of a metal", "method": {"name": "r²SCAN", "program": "dft", "known_error": "In our tests on 21 metals, its reflectance near 633 nm missed the measured one by 4 percentage points in the median, but by 19 to 28 in copper, TiN and AuAl₂, and in an earlier test by 38 in VN."}, "notes": ["The spectrum is that of independent particles, without local fields or spin–orbit coupling. The free electrons' damping isn't calculated, but taken as 0.1 eV. The transitions between bands are smeared by 0.1 eV, and their lifetimes, which would smooth peaks and dips, are left out.", "A reflectance is a flat surface's at normal incidence, and the colour is that of its mirror reflection in daylight. They and ε are means over polarisations. The film is free-standing and has that mean ε, and the sunlight is AM1.5G. The sphere is far smaller than the wavelength, and a value for a range is a mean over photon energy.", "The lowest plasmon is taken as the first energy at which ε₁ rises through zero with an ε₂ under 2, or under 5 if that zero is sharp. The strongest peak of energy loss can lie far higher. Over 8 eV ε₁ often grazes zero, so the plasmon can be many eV wide, and another zero could have counted. Its energy hasn't been tested against measurement."], "values": {"unscreened_plasma_energy_of_free_electrons_eV": 4.16, "least_unscreened_plasma_energy_over_polarisations_eV": 3.17, "polarisation_of_plasmon_and_onset": "across c", "lowest_plasmon_eV": 12.11, "interband_onset_eV": null, "reflectance_percent": {"450 nm": 37, "550 nm": 51, "633 nm": 55, "650 nm": 54}, "permittivity_at_633_nm": {"ε1": -3.3, "ε2": 14}, "interband_ε2": {"0.5 eV": 46, "0.75 eV": 38, "1 eV": 26, "1.25 eV": 18, "1.5 eV": 17, "2 eV": 13, "3 eV": 7.5, "5 eV": 7.1}, "plasmonic_quality_−ε1/ε2_at_633_nm": 0.24, "colour_CIELAB": {"L*": 76, "a*": -2, "b*": 13, "C*": 13}, "sunlight_absorbed_by_an_opaque_piece_percent": 44, "daylight_through_a_10_nm_film_percent": 36, "width_of_hyperbolic_range_eV": 0.0, "absorption_of_a_small_sphere_in_water_um2_per_um3": {"400 to 700 nm": 24, "700 to 1350 nm": 7.4}, "mean_interband_ε2_from_800_to_2500_nm": 28}, "structure": {"cell": {"a": 4.706, "c": 10.607}, "sites": [["Ba", "2g", 0, 0.5, 0.2508], ["Pt", "1a", 0, 0, 0], ["Pt", "1b", 0.5, 0.5, 0], ["Pt", "2g", 0, 0.5, 0.6152], ["Ga", "1c", 0.5, 0.5, 0.5], ["Sb", "1d", 0, 0, 0.5], ["Sb", "2g", 0, 0.5, 0.8741]], "relaxed_in": "r²SCAN", "starting_structure": "a calculated one from the Alexandria database"}, "ground_state": {"method": "r²SCAN", "program": "dft", "energy_above_hull_meV_per_atom": 25, "magnetic_order": "none"}, "notes_on_the_results": {"notes": ["The free electrons' plasma energy is 4.16 eV (4.6 across c and 3.2 along c). The plasmon is given for light polarised across c, where the crystal conducts best. That polarisation's ε₁ first rises through zero at 2.11 eV, but with an ε₂ of 14 that is too damped to count as a plasmon. The lowest zero that is sharp, or has little loss, is the plasmon at 12.11 eV. By axis, the lowest plasmons are: none under 8 eV (a zero at 2.11 eV is too damped) across c and 2.58 eV along c.", "For light polarised across c, the ε₂ of the transitions between bands is already over 1 at 0.3 eV, the lowest energy that is looked at, so no onset is given. A clear window, in which it stays under 1 just above the plasmon, is looked for only where the plasmon lies under 5 eV.", "At 633 nm, by axis, ε is −0.96 + 15i across c and −7.9 + 11i along c. Depending on the polarisation, it reflects 51% across c and 62% along c, a contrast of 12 points by the unrounded values.", "The absorption of a small sphere of it in water has no strong, clear peak between 0.5 and 5 eV, but rises to 49 μm² per μm³ by 5 eV. The sphere's plasmon needs ε₁ near −3.5 and a small ε₂.", "From 6.49 eV to 7.61 eV, ε₁ is negative for one polarisation and positive for another, and that is the widest of several such stretches. But to count as hyperbolic it has to be larger in size than ε₂ in both, and no such range is 0.05 eV wide. Within that stretch it comes nearest at 7.43 eV, where ε is −0.93 + 5.9i across c and 0.98 + 6.3i along c."]}, "run_times": {"this_property": ["r²SCAN single point with independent-particle optics (10 atoms, 256 k-points, 128-point k-mesh for the optics, 174 bands, k·p interpolation between the k-points): 2.2 min on 4 vCPUs (AMD EPYC)."]}}